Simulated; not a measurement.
{"formula": "FeGeOS", "space_group": "P2_12_12_1", "property": "refractive index and optical absorption", "method": {"name": "r²SCAN by independent particles, moved to HSE06's gap, without excitons, local fields, phonons or spin–orbit coupling", "program": "dft", "known_error": "We have no test on magnets, and in our tests on 54 other crystals with direct gaps over 1.2 eV, it missed the refractive index measured below the gap by 3% on average."}, "notes": ["The onsets share the error of HSE06's gap. In our tests on 44 magnetic insulators of 3d metals, HSE06 missed the measured gap, mostly an edge of absorption, by 0.7 eV on average, and was usually too wide.", "The remaining notes are on the crystal's structure and ground state.", "r²SCAN can choose the wrong magnetic order, or give one to a crystal that really has none."], "caution": "Some of these results are doubtful; see the notes after them.", "values": {"refractive_index_at_long_wavelengths": 2.41, "electronic_permittivity": 5.79, "refractive_index_at_589_nm": 2.64, "refractive_index_at_589_nm_by_polarisation": {"along a": 2.78, "along b": 2.57, "along c": 2.56}, "birefringence_at_long_wavelengths": 0.162, "birefringence_at_589_nm": 0.22, "abbe_number": null, "onset_of_direct_absorption_at_1_per_μm_eV": 2.37, "onset_above_band_gap_eV": 0.12, "onset_of_direct_absorption_at_10_per_μm_eV": 2.65, "direct_absorption_at_589_nm_per_μm": 0, "efficiency_of_an_ideal_solar_cell_0.5_μm_thick_by_direct_absorption_percent": 13.9}, "structure": {"cell": {"a": 5.087, "b": 6.927, "c": 8.113}, "sites": [["Fe", "4a", 0.06, 0.1192, 0.087], ["Ge", "4a", 0.0638, 0.1459, 0.3938], ["O", "4a", 0.1136, 0.8504, 0.0098], ["S", "4a", 0.0787, 0.4018, 0.9313]], "relaxed_in": "r²SCAN", "starting_structure": "a calculated one from the Open Quantum Materials Database"}, "ground_state": {"method": "r²SCAN", "program": "dft", "energy_above_hull_meV_per_atom": 167, "magnetic_order": "antiferromagnetic"}, "notes_on_the_results": {"notes": ["Every transition is moved up by 1.62 eV, which makes the least direct gap 2.36 eV, as in HSE06. The band gap in HSE06 is 2.25 eV, and without phonons nothing is absorbed between the two.", "The transition across r²SCAN's least direct gap is weak: its Kane energy 2|p|²/m is 0.05 eV, as a mean over polarisations (0.04 along a, 0.04 along b and 0.06 along c). The first transition at that point whose mean Kane energy is 1 eV or more lies 2.68 eV higher.", "Some polarisation reaches 1 per μm at 2.36 eV, and at 2.49 eV all of them do, a spread of 0.12 eV. By axis, it is first reached at 2.38 eV along a, 2.38 eV along b and 2.36 eV along c.", "Up to 9 eV, the mean ε₂, smoothed by 0.1 eV, has 5 peaks, of which the lowest in energy and the most prominent are 2.9 at 2.8 eV, 3.9 at 3.9 eV, 5.5 at 5.3 eV and 6.3 at 7.1 eV.", "The mean index rises by 0.3594 from 656 to 486 nm, for an Abbe number of 4.6, which doesn't count, since the crystal absorbs at or near those wavelengths.", "Sunlight (AM1.5G) offers 9.8 mA/cm² above the band gap of 2.25 eV, of which a film 500 nm thick on a mirror, with no reflection at its front, absorbs 7.8 by direct transitions. With only the radiative loss of a perfect absorber with that gap, a film's efficiency would be 13.9%. That is as uncertain as the absorption near the edge.", "The shift exceeds the gap that it corrects, so the strength of the absorption near the edge is uncertain. Where that absorption is strong, the index is uncertain too, even at long wavelengths. In a magnet one shift for all transitions is crude, and those within an ion's own shell, which colour many such crystals, are missing. Its magnetic order, with its orbitals, has less symmetry than the given structure, and so adds to any difference between polarisations. Domains, or warmth, would average that part out.", "The order of its spins splits polarisations that the given structure makes alike, so the spread of the onsets is unsure, and the birefringence may owe something to that order.", "The remaining notes are on the crystal's structure and ground state.", "In its magnetic order, a distortion shifts atoms by up to 0.02 Å, which is averaged out in the structure that is given.", "Without a U, the gap in r²SCAN of a compound with moments on an open d shell can be several times too narrow."]}, "run_times": {"this_property": ["HSE06 single point with band energies (32 atoms, 12 k-points, bands at 8 k-points, spin-polarised): 1.8 min on 32 vCPUs (AMD EPYC).", "r²SCAN single point with independent-particle optics (32 atoms, 72 k-points, 36-point k-mesh for the optics, 321 bands, k·p interpolation between the k-points, spin-polarised): 3.5 min on 16 vCPUs (AMD EPYC).", "r²SCAN single point with independent-particle optics (32 atoms, 72 k-points, 1 k-point for the optics, 84 empty bands, spin-polarised): 5.5 min on 16 vCPUs (AMD EPYC).", "Together these used 3.3 vCPU-hours."]}}